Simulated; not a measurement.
{"formula": "SrCaMg30O32", "space_group": "P4/mmm", "property": "spin–orbit splittings at the band edges", "method": {"name": "r²SCAN with spin–orbit coupling", "program": "dft", "known_error": "In our tests on 11 semiconductors with no atom heavier than tellurium, r²SCAN's split-off energies were typically 5% under the measured ones (in Carrier and Wei, arXiv:cond-mat/0403409), while its gaps are usually too narrow, and its spin splittings have had only one test against measurement (Sakano et al., arXiv:1205.3005)."}, "notes": ["The bands, and so the gap, were made self-consistent with spin–orbit coupling, with no atom moved.", "The crystal has an inversion, which with time reversal keeps every level twofold, so no band's spins are split.", "But for a few atoms, the crystal's cell is nearly 32 copies of a smaller one. The smaller cell's bands and phonon branches are folded into this one's zone, so a gap may be direct, or a state or mode lie at Γ, only by that folding.", "The remaining notes are on the crystal's structure and ground state.", "The gap in r²SCAN is typically 20 to 30% too narrow, by our tests."], "caution": "The crystal's structure or ground state is in some doubt; see the notes after the results.", "structure": {"cell": {"a": 8.54, "c": 8.536}, "sites": [["Sr", "1a", 0, 0, 0], ["Ca", "1c", 0.5, 0.5, 0], ["Mg", "1b", 0, 0, 0.5], ["Mg", "1d", 0.5, 0.5, 0.5], ["Mg", "2e", 0, 0.5, 0.5], ["Mg", "2f", 0, 0.5, 0], ["Mg", "4j", 0.2521, 0.2521, 0], ["Mg", "4k", 0.2502, 0.2502, 0.5], ["Mg", "8s", 0.2549, 0, 0.2555], ["Mg", "8t", 0.2473, 0.5, 0.2536], ["O", "2g", 0, 0, 0.2705], ["O", "2h", 0.5, 0.5, 0.2628], ["O", "4i", 0, 0.5, 0.256], ["O", "4l", 0.269, 0, 0], ["O", "4m", 0.2532, 0, 0.5], ["O", "4n", 0.2403, 0.5, 0], ["O", "4o", 0.2489, 0.5, 0.5], ["O", "8r", 0.2499, 0.2499, 0.25]], "relaxed_in": "r²SCAN", "starting_structure": "a calculated one from the Materials Project"}, "values": {"r²SCAN_gap_without_the_coupling_eV": 5.33, "r²SCAN_gap_with_the_coupling_eV": 5.32, "valence_top_at": "Γ", "conduction_bottom_at": "Γ", "valence_spin_splitting_meV": 0, "valence_spin_splitting_coefficient_α_eV_Å": 0, "conduction_spin_splitting_meV": 0, "conduction_spin_splitting_coefficient_α_eV_Å": 0}, "ground_state": {"method": "r²SCAN", "program": "dft", "energy_above_hull_meV_per_atom": 58, "magnetic_order": "none"}, "notes_on_the_results": {"notes": ["Without the coupling, the valence edge at Γ has three levels within 30 meV. With it, the second pair of levels there lies 16 meV lower than the first, and the third 59 meV lower. The closest fit to one threefold level has a split-off energy of 43 meV. That doesn't count as a value, since unrelated levels can fit so small an energy by chance.", "Without the coupling, the conduction edge isn't a threefold level that lies clear of the other bands, so it gets no split-off energy.", "The remaining notes are on the crystal's structure and ground state.", "Learned potentials relaxed some other structures of this formula and put them higher, and DFT didn't calculate them, so one may still be lower."]}, "run_times": {"this_property": ["r²SCAN+SOC single point with band energies (64 atoms, 3×3×3 k-mesh, with a search for the band edges over many further k-points): 98 s on 16 vCPUs (Intel Xeon)."]}}